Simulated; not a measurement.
{"formula": "C10H14O5", "space_group": "P-1", "property": "electric field gradients and quadrupole couplings", "method": {"name": "r²SCAN+rVV10", "program": "dft", "known_error": "In our tests on 74 crystals, 83 quadrupole couplings of various elements lay typically 10% from the measured ones, and within 25% four times in five, though small ones can be far off."}, "notes": ["The gradients are for atoms at rest. Vzz is the tensor's principal value of largest size. A coupling is the size of eQVzz/h, for the isotope's tabulated quadrupole moment Q (Stone, IAEA, INDC(NDS)-0833, 2021). A site's number counts its element's sites in the structure's order.", "Our tests had no ²H. Where water or a CH₃, NH₃ or NH₄ group turns, a measured coupling is an average, and can be far smaller.", "The remaining notes are on the crystal's structure and ground state.", "In a crystal of molecules, the gap in r²SCAN+rVV10 was typically 35 to 45% narrower than by G₀W₀ in our tests."], "caution": "Some of these results are doubtful; see the notes after them.", "values": {"sites": {"C1": {"Vzz_1e21_V_per_m2": 3.51, "asymmetry": 0.25}, "C2": {"Vzz_1e21_V_per_m2": 2.31, "asymmetry": 0.83}, "C3": {"Vzz_1e21_V_per_m2": -3.42, "asymmetry": 0.9}, "C4": {"Vzz_1e21_V_per_m2": 3.51, "asymmetry": 0.22}, "C5": {"Vzz_1e21_V_per_m2": 3.71, "asymmetry": 0.23}, "C6": {"Vzz_1e21_V_per_m2": 2.23, "asymmetry": 0.89}, "C7": {"Vzz_1e21_V_per_m2": 4.97, "asymmetry": 0.04}, "C8": {"Vzz_1e21_V_per_m2": -3.41, "asymmetry": 0.89}, "C9": {"Vzz_1e21_V_per_m2": 3.76, "asymmetry": 0.17}, "C10": {"Vzz_1e21_V_per_m2": 5.04, "asymmetry": 0.1}, "H1": {"Vzz_1e21_V_per_m2": 2.58, "asymmetry": 0.07, "isotope": "2H", "quadrupole_coupling_size_MHz": 0.178, "highest_NQR_line_MHz": 0.137}, "H2": {"Vzz_1e21_V_per_m2": 2.95, "asymmetry": 0.03, "isotope": "2H", "quadrupole_coupling_size_MHz": 0.204, "highest_NQR_line_MHz": 0.155}, "H3": {"Vzz_1e21_V_per_m2": 2.56, "asymmetry": 0.08, "isotope": "2H", "quadrupole_coupling_size_MHz": 0.177, "highest_NQR_line_MHz": 0.136}, "H4": {"Vzz_1e21_V_per_m2": 2.74, "asymmetry": 0.1, "isotope": "2H", "quadrupole_coupling_size_MHz": 0.189, "highest_NQR_line_MHz": 0.147}, "H5": {"Vzz_1e21_V_per_m2": 2.72, "asymmetry": 0.1, "isotope": "2H", "quadrupole_coupling_size_MHz": 0.188, "highest_NQR_line_MHz": 0.146}, "H6": {"Vzz_1e21_V_per_m2": 2.61, "asymmetry": 0.08, "isotope": "2H", "quadrupole_coupling_size_MHz": 0.181, "highest_NQR_line_MHz": 0.139}, "H7": {"Vzz_1e21_V_per_m2": 2.82, "asymmetry": 0.02, "isotope": "2H", "quadrupole_coupling_size_MHz": 0.195, "highest_NQR_line_MHz": 0.147}, "H8": {"Vzz_1e21_V_per_m2": 2.52, "asymmetry": 0.09, "isotope": "2H", "quadrupole_coupling_size_MHz": 0.174, "highest_NQR_line_MHz": 0.135}, "H9": {"Vzz_1e21_V_per_m2": 2.7, "asymmetry": 0.09, "isotope": "2H", "quadrupole_coupling_size_MHz": 0.187, "highest_NQR_line_MHz": 0.144}, "H10": {"Vzz_1e21_V_per_m2": 2.77, "asymmetry": 0.1, "isotope": "2H", "quadrupole_coupling_size_MHz": 0.191, "highest_NQR_line_MHz": 0.148}, "H11": {"Vzz_1e21_V_per_m2": 2.84, "asymmetry": 0.03, "isotope": "2H", "quadrupole_coupling_size_MHz": 0.196, "highest_NQR_line_MHz": 0.149}, "H12": {"Vzz_1e21_V_per_m2": 2.77, "asymmetry": 0.1, "isotope": "2H", "quadrupole_coupling_size_MHz": 0.191, "highest_NQR_line_MHz": 0.148}, "H13": {"Vzz_1e21_V_per_m2": 2.92, "asymmetry": 0.03, "isotope": "2H", "quadrupole_coupling_size_MHz": 0.202, "highest_NQR_line_MHz": 0.153}, "H14": {"Vzz_1e21_V_per_m2": 2.71, "asymmetry": 0.09, "isotope": "2H", "quadrupole_coupling_size_MHz": 0.187, "highest_NQR_line_MHz": 0.144}, "O1": {"Vzz_1e21_V_per_m2": -18.7, "asymmetry": 0.91, "Vzz_axis": "at 90° to its shortest bond (to C)", "isotope": "17O", "quadrupole_coupling_size_MHz": 11.5, "highest_NQR_line_MHz": 3.1}, "O2": {"Vzz_1e21_V_per_m2": -15.1, "asymmetry": 0.01, "Vzz_axis": "at 89° to its shortest bond (to C)", "isotope": "17O", "quadrupole_coupling_size_MHz": 9.35, "highest_NQR_line_MHz": 2.81}, "O3": {"Vzz_1e21_V_per_m2": 15.7, "asymmetry": 0.4, "Vzz_axis": "at 35° to its shortest bond (to C)", "isotope": "17O", "quadrupole_coupling_size_MHz": 9.7, "highest_NQR_line_MHz": 2.82}, "O4": {"Vzz_1e21_V_per_m2": 15.8, "asymmetry": 0.41, "Vzz_axis": "at 35° to its shortest bond (to C)", "isotope": "17O", "quadrupole_coupling_size_MHz": 9.79, "highest_NQR_line_MHz": 2.85}, "O5": {"Vzz_1e21_V_per_m2": -15.1, "asymmetry": 0.01, "Vzz_axis": "at 89° to its shortest bond (to C)", "isotope": "17O", "quadrupole_coupling_size_MHz": 9.32, "highest_NQR_line_MHz": 2.8}}}, "structure": {"cell": {"a": 6.71, "b": 6.859, "c": 12.233, "alpha": 72.54, "beta": 76.89, "gamma": 68.37}, "sites": [["C", "2i", 0.0297, 0.268, 0.3262], ["C", "2i", 0.0876, 0.2214, 0.6227], ["C", "2i", 0.1099, 0.7163, 0.8491], ["C", "2i", 0.1129, 0.7559, 0.323], ["C", "2i", 0.1509, 0.2298, 0.4967], ["C", "2i", 0.1625, 0.7, 0.7274], ["C", "2i", 0.2365, 0.6911, 0.0181], ["C", "2i", 0.2718, 0.1812, 0.6828], ["C", "2i", 0.3625, 0.6673, 0.6709], ["C", "2i", 0.3965, 0.1277, 0.857], ["H", "2i", 0.1027, 0.395, 0.2789], ["H", "2i", 0.1467, 0.7686, 0.2308], ["H", "2i", 0.1538, 0.1134, 0.3174], ["H", "2i", 0.1391, 0.8564, 0.0222], ["H", "2i", 0.1502, 0.5808, 0.0712], ["H", "2i", 0.2269, 0.356, 0.4569], ["H", "2i", 0.2443, 0.7304, 0.3687], ["H", "2i", 0.2729, 0.076, 0.4843], ["H", "2i", 0.3242, 0.1357, 0.9452], ["H", "2i", 0.3929, 0.6485, 0.046], ["H", "2i", 0.3956, 0.6618, 0.5808], ["H", "2i", 0.4737, 0.2515, 0.8176], ["H", "2i", 0.495, 0.6497, 0.7136], ["H", "2i", 0.5152, 0.9696, 0.8531], ["O", "2i", 0.0321, 0.7261, 0.5566], ["O", "2i", 0.0744, 0.2333, 0.1017], ["O", "2i", 0.2188, 0.1693, 0.7966], ["O", "2i", 0.2835, 0.6709, 0.9005], ["O", "2i", 0.4552, 0.1598, 0.6337]], "relaxed_in": "r²SCAN+rVV10", "starting_structure": "a measured one from the Crystallography Open Database"}, "ground_state": {"method": "r²SCAN+rVV10", "program": "dft", "energy_above_hull_meV_per_atom": 246, "magnetic_order": "none"}, "notes_on_the_results": {"notes": ["By Löwdin's projections, O1's p orbital along the axis of Vzz holds 1.88 electrons, and the two across it 1.43 each on average; O3's p orbital along the axis of Vzz holds 1.27 electrons, and the two across it 1.71 each on average; O4's p orbital along the axis of Vzz holds 1.27 electrons, and the two across it 1.71 each on average. These counts move charge from anions to cations, so they compare only between sites with like neighbours, and to about 0.03 electron. In our tests such counts followed large changes of a gradient, but not always those of about 10%.", "Where the asymmetry is near 1, Vzz's sign and axis say little.", "The remaining notes are on the crystal's structure and ground state.", "Its volume ends 8% smaller than in the measured structure from which it began. The calculation leaves out thermal and zero-point expansion."]}, "run_times": {"this_property": ["r²SCAN+rVV10 single point with electric field gradients (58 atoms, 90 k-points): 20 s on 16 vCPUs (Intel Xeon).", "r²SCAN+rVV10 single point (58 atoms, 90 k-points): 19 s on 16 vCPUs (AMD EPYC).", "Together these used 10 vCPU-minutes."]}}